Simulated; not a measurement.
{"formula": "YS2", "space_group": "P2_1/c", "property": "band gap under pressure", "method": {"name": "r²SCAN, from cells of slightly less and more volume with the shape and atoms relaxed, at 0 K", "program": "dft", "known_error": "In our tests of r²SCAN on nine mostly stiff crystals without moments, the gap's dE/d ln V was on average 1.0 eV from the measured one and its dE/dP 7 meV per GPa, though a soft crystal's error per GPa can be many times that."}, "caution": "The crystal's structure or ground state is in some doubt; see the notes after the results.", "structure": {"cell": {"a": 7.896, "b": 3.908, "c": 7.86, "beta": 90.22}, "sites": [["Y", "4e", 0.2245, 0.2118, 0.371], ["S", "4e", 0.1312, 0.7377, 0.1259], ["S", "4e", 0.4964, 0.6602, 0.3894]], "relaxed_in": "r²SCAN", "starting_structure": "a calculated one from the Alexandria database"}, "values": {"gap_slope_with_pressure_meV_per_GPa": -52.2, "gap_slope_with_log_volume_eV": 4.39, "least_direct_gap_slope_with_log_volume_eV": 3.32, "hydrostatic_bulk_modulus_GPa": 84.1}, "ground_state": {"method": "r²SCAN", "program": "dft", "energy_above_hull_meV_per_atom": 17, "band_gap_eV": 0.69, "magnetic_order": "none"}, "notes_on_the_results": {"notes": ["With 2% less and more volume (steps of 0.02 in ln V), and the shape and atoms relaxed, the pressure changes by +1.76 and −1.60 GPa, which is a bulk modulus of 84.1 GPa. Each 1% of volume changes a by 0.26%, b by 0.35% and c by 0.39%, and the angles too.", "The r²SCAN gap changes by −89 meV when squeezed and by +87 meV when stretched, so dE/d ln V is 4.39 eV and dE/dP is −52.2 meV per GPa.", "The least direct gap changes by −66 meV when squeezed and by +67 meV when stretched, so its dE/d ln V is 3.32 eV and its dE/dP is −39.5 meV per GPa.", "The remaining notes are on the crystal's structure and ground state.", "Another structure of this formula, one from OQMD in space group C2/m, lies 14 meV per atom below the crystal.", "At its size, the gap in r²SCAN is typically 20 to 40% too narrow, by our tests, and can be under half the real one."]}, "run_times": {"this_property": ["r²SCAN relaxation in a fixed cell, 7 runs (12 atoms, 168 k-points): from 6 s (2 steps) to 15 s (4 steps) on 16 vCPUs (AMD EPYC), summing to 85 s.", "r²SCAN single point with band energies (12 atoms, 90 k-points, bands at 46 k-points): 11 s on 4 vCPUs (AMD EPYC).", "r²SCAN single point with band energies, 2 runs (12 atoms, 90 k-points, bands at 46 k-points): 6 to 7 s each on 16 vCPUs (AMD EPYC).", "Together these used 27 vCPU-minutes."]}}